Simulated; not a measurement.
{"formula": "Tl6MoO12", "space_group": "R-3", "property": "Bader charges", "method": {"name": "r²SCAN, with Bader's analysis of the density", "program": "our DFT code", "known_error": "In our tests on over 100 crystals, our DFT code's and VASP's mean charges of an element differed by 0.01 e in the median, and by about 0.3 e at most, in perchlorates, where our DFT code's match a calculation with all the electrons."}, "notes": ["Sites are numbered by element in the order of the structure's list, and are given only where an element's atoms differ by 0.05 e or more.", "A Bader charge is not an oxidation state: in a salt it's usually smaller, and in an alloy it also counts how the atoms share the space.", "Our own script averages the atoms' charges, and gives any maximum of the density on a bond between two like atoms of a non-metal or metalloid to those atoms.", "The values leave out spin–orbit coupling."], "structure": {"cell": {"a": 9.762, "c": 9.397}, "sites": [["Tl", "18f", 0.0421, 0.2561, 0.652], ["Mo", "3a", 0, 0, 0], ["O", "18f", 0.0201, 0.2225, 0.397], ["O", "18f", 0.0251, 0.175, 0.8862]], "relaxed_in": "r²SCAN", "starting_structure": "a calculated one from the Alexandria database"}, "values": {"mean_charges_e": {"Tl": 1.67, "Mo": 2.88, "O": -1.08}, "charges_of_unlike_sites_e": {"O1": -1.04, "O2": -1.11}, "mean_basin_volumes_Å3": {"Tl": 15.8, "Mo": 8.6, "O": 12.9}}, "ground_state": {"method": "r²SCAN", "program": "our DFT code", "energy_above_hull_meV_per_atom": 11, "magnetic_order": "none"}, "notes_on_the_results": {"notes": ["The remaining notes are on the crystal's structure and ground state.", "At its size, the gap in r²SCAN is typically 20 to 40% too narrow, by our tests, and can be under half the real one."]}, "run_times": {"this_property": ["Our DFT code, r²SCAN single point with Bader charges (19 atoms, 160 k-points): 41 s on 4 vCPUs (Intel Xeon)."]}}